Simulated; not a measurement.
{"formula": "MnGe2F6", "space_group": "P2_1/c", "property": "band gap", "method": {"name": "HSE06, without phonons or spin–orbit coupling", "program": "dft", "known_error": "We have no test on such salts of divalent manganese, and in our tests on ten ionic halides without moments, to which it gave 4 to 6 eV, HSE06 was 1.1 to 2.6 eV narrower than the measured band gap."}, "notes": ["HSE06's band edges were sought on its k-mesh, at points where the ground state's bands lie at or near their edges, and where its own levels pointed to a narrower gap. So a place that symmetry doesn't fix is usually taken from those bands, and is only rough.", "Excitations within a partly filled d shell can absorb light far below this gap.", "Coordinates of k are in the reciprocal axes of the conventional cell.", "The remaining notes are on the crystal's structure and ground state.", "r²SCAN+U can choose the wrong magnetic order, or give one to a crystal that really has none."], "caution": "The crystal's structure or ground state is in some doubt; see the notes after the results.", "values": {"band_gap_eV": 5.2, "gap_type": "direct", "valence_top_at": "near k = (0.48, 0, −0.38)", "conduction_bottom_at": "near k = (0.48, 0, −0.38)", "least_direct_gap_eV": 5.2, "sizes_of_the_largest_moments_within_atomic_spheres_μB": {"Mn": 4.29}}, "structure": {"cell": {"a": 5.07, "b": 5.927, "c": 10.871, "beta": 114.17}, "sites": [["Mn", "2a", 0, 0, 0], ["Ge", "4e", 0.3469, 0.1218, 0.3456], ["F", "4e", 0.2415, 0.2132, 0.1667], ["F", "4e", 0.2378, 0.096, 0.887], ["F", "4e", 0.2825, 0.7626, 0.6087]], "relaxed_in": "r²SCAN+U (U = 1.7 eV on Mn)", "starting_structure": "a guess, made by putting other elements into another crystal's structure, and relaxing or resizing it with learned potentials"}, "ground_state": {"method": "r²SCAN+U", "program": "dft", "energy_above_hull_meV_per_atom": 44, "band_gap_eV": 4.35, "magnetic_order": "antiferromagnetic"}, "notes_on_the_results": {"notes": ["The remaining notes are on the crystal's structure and ground state.", "The crystal's relaxation moved far from the starting structure."]}, "run_times": {"this_property": ["HSE06 single point with band energies (18 atoms, 16 k-points, bands at 8 k-points, spin-polarised): 53 s on 16 vCPUs (AMD EPYC)."]}}